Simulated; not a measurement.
{"formula": "Li2U3O7(PO4)2", "space_group": "I4_1/amd", "property": "electric field gradients and quadrupole couplings", "method": {"name": "r²SCAN", "program": "dft", "known_error": "In our tests on 74 crystals, 83 quadrupole couplings of various elements lay typically 10% from the measured ones, and within 25% four times in five, though small ones can be far off."}, "notes": ["The gradients are for atoms at rest. Vzz is the tensor's principal value of largest size. A coupling is the size of eQVzz/h, for the isotope's tabulated quadrupole moment Q (Stone, IAEA, INDC(NDS)-0833, 2021). A site's number counts its element's sites in the structure's order. The gradients are calculated with harder PAW data than usual, which can change the gradients at elements other than U by about a tenth.", "Spin–orbit coupling is left out, which can move the gradients at and beside U. In our tests it moved some heavy elements' by next to nothing, and Bi's in Bi₂Se₃ by over half.", "The remaining notes are on the crystal's structure and ground state.", "Where empty 5f levels set the gap, that in r²SCAN can be far narrower than a hybrid functional's, and we haven't tested it against measurement.", "With spin–orbit coupling a gap in r²SCAN is usually too narrow, so it needn't be nearer the real one than the gap without."], "caution": "The crystal's structure or ground state is in some doubt; see the notes after the results.", "structure": {"origin_choice": 2, "cell": {"a": 7.146, "c": 25.244}, "sites": [["Li", "8e", 0, 0.25, 0.0605], ["U", "4a", 0, 0.75, 0.125], ["U", "8e", 0, 0.25, 0.2913], ["P", "8e", 0, 0.25, 0.1634], ["O", "4b", 0, 0.25, 0.375], ["O", "8e", 0, 0.25, 0.8049], ["O", "16h", 0, 0.0016, 0.7116], ["O", "16h", 0, 0.0788, 0.1266], ["O", "16h", 0, 0.0823, 0.5481]], "relaxed_in": "r²SCAN", "starting_structure": "a measured one from the Crystallography Open Database"}, "values": {"sites": {"Li": {"Vzz_1e21_V_per_m2": -0.151, "asymmetry": 0.37, "isotope": "7Li", "quadrupole_coupling_size_MHz": 0.146, "highest_NQR_line_MHz": 0.074}, "U1": {"Vzz_1e21_V_per_m2": 93.3, "asymmetry": 0.0, "Vzz_axis": "along c (towards a neighbouring O)"}, "U2": {"Vzz_1e21_V_per_m2": 83.5, "asymmetry": 0.08, "Vzz_axis": "at right angles to c (towards a neighbouring O)"}, "P": {"Vzz_1e21_V_per_m2": 1.17, "asymmetry": 0.08}, "O1": {"Vzz_1e21_V_per_m2": 0.55, "asymmetry": 0.0, "isotope": "17O", "quadrupole_coupling_size_MHz": 0.343, "highest_NQR_line_MHz": 0.103}, "O2": {"Vzz_1e21_V_per_m2": 0.118, "asymmetry": 0.56, "isotope": "17O", "quadrupole_coupling_size_MHz": 0.073, "highest_NQR_line_MHz": 0.021}, "O3": {"Vzz_1e21_V_per_m2": 1.49, "asymmetry": 0.33, "isotope": "17O", "quadrupole_coupling_size_MHz": 0.921, "highest_NQR_line_MHz": 0.271}, "O4": {"Vzz_1e21_V_per_m2": 8.67, "asymmetry": 0.07, "isotope": "17O", "quadrupole_coupling_size_MHz": 5.37, "highest_NQR_line_MHz": 1.61}, "O5": {"Vzz_1e21_V_per_m2": 8.25, "asymmetry": 0.55, "isotope": "17O", "quadrupole_coupling_size_MHz": 5.11, "highest_NQR_line_MHz": 1.46}}}, "ground_state": {"method": "r²SCAN", "program": "dft", "energy_above_hull_meV_per_atom": 0, "magnetic_order": "none"}, "notes_on_the_results": {"notes": ["The remaining notes are on the crystal's structure and ground state.", "The ground state's band edges weren't searched for again with spin–orbit coupling, so its gap with that may be too wide."]}, "run_times": {"this_property": ["r²SCAN single point with electric field gradients (44 atoms, 64 k-points, 800 eV cutoff): 97 s on 16 vCPUs (AMD EPYC)."]}}